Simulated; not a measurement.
{"title": "Condensation, on AlN(10-10), with one NH₂ on each top Al and one H on each top N: first TiCl₄ binds at N–H and loses Cl as HCl; then NH₃ replaces the grafted group's Cl with NH₂, releasing HCl (three times); and in this step the grafted group loses NH₂ as NH₃ to another N–H", "sort": "condensation", "process": "Steps of this sort occur in a film's cross-linking during atomic layer deposition. These molecules and this surface are one of many combinations that were calculated for comparison, and need not be a working process.", "equation": "N–H* + N–Ti(NH₂)₃* → (N)₂Ti(NH₂)₂* + NH₃", "notation": "A star marks what is bound to the surface. The atoms before a grafted atom count the surface's hydrogens that its ligands have taken, and it may be bonded to more.", "surface": "AlN(10-10), with one NH₂ on each top Al and one H on each top N, carrying the product of N–H* + TiCl₄ → N–TiCl₃* + HCl, and then of N–TiCl₃* + NH₃ → N–TiCl₂(NH₂)* + HCl, and then of N–TiCl₂(NH₂)* + NH₃ → N–TiCl(NH₂)₂* + HCl, and then of N–TiCl(NH₂)₂* + NH₃ → N–Ti(NH₂)₃* + HCl. Its Ti atom is bonded to one NH and one NH₂ of the face's own", "molecules": ["TiCl₄, titanium tetrachloride", "NH₃, ammonia"], "series": [{"series": "on several surfaces: first TiCl₄ binds at X–H and loses Cl as HCl; then NH₃ replaces the grafted group's Cl with NH₂, releasing HCl (three times); and in this step the grafted group loses NH₂ as NH₃ to another X–H", "what_changes": "the surface", "here": "AlN(10-10), with one NH₂ on each top Al and one H on each top N"}, {"series": "on AlN(10-10), with one NH₂ on each top Al and one H on each top N: first MCl₄ binds at N–H and loses Cl as HCl; then NH₃ replaces the grafted group's Cl with NH₂, releasing HCl (three times); and in this step the grafted group loses NH₂ as NH₃ to another N–H", "what_changes": "the central atom M", "here": "Ti"}], "method": {"slab": "The slab was cut from the bulk crystal, with 4 bilayers and the same ending on its back. That and the lowest 2 bilayers are held. The best arrangements from annealing with the learned potential PET-MAD-S were at most 0.01 eV lower in DFT. The cell has r²SCAN+rVV10's own lattice constants. For this record DFT relaxed all but the 72 held atoms of the slab's 153 (Al₄₈TiN₆₃H₄₁), in a periodic cell of 10.56 by 9.95 Å at 118° (0.93 nm²) that is 30 Å high. Any DFT that went into making the slab beforehand, as for its lattice constants, was done in our DFT code, another plane-wave PAW code.", "dft": "Plane-wave PAW DFT in VASP 6.6.1, with a cutoff of 500 eV, the Γ point alone, Gaussian smearing of 0.01 eV and a dipole correction. Each gas is one molecule in a box, at the same cutoff. The PAW datasets are VASP's Al, H_GW, N_GW_new and Ti_sv_GW, whose projectors are applied in real space on slabs. Structures were converged on r²SCAN+rVV10's own forces, to 0.03 eV/Å unless a doubt says otherwise, by our optimiser, in which a learned potential only chooses the next point. Each energy is then a single point from a fresh start, with its total moment held at a whole number. Where a closed shell on a slab had orbitals that polarise easily, or a narrow gap, a start with opposed moments was tried too, and a triplet if that won, if the gap was narrow or, in r²SCAN+rVV10, if one atom had filled and empty levels close together. A molecule with a small gap was tried at other total moments. Other methods began from r²SCAN+rVV10's moments, and on a slab kept an open shell's total. The lowest state is given, and that search can miss a lower one. The values in HSE06-D3(BJ), rev-vdW-DF2 and RPBE are such single points on r²SCAN+rVV10's structures, and not those methods' own minima or saddles. RPBE has no dispersion term, so can put a state that dispersion binds, as it does a large adsorbed molecule, far too high. Short launches in RPBE start each run, seed its spins, and print the charges of r²SCAN+rVV10's orbitals, which they then hold still. Their energies and forces, of which VASP can warn, aren't used.", "search": "Paths were searched with the potential PET-MAD (PET-MAD-S 1.6, learned from r²SCAN without spin), with D3(BJ) added. From 30 choices of reacting atoms it relaxed 204 poses with the bonds half made, tried to climb from 32 of them to saddles, and drove the bonds from 20 other starts, and found 42 paths, repeats included. The choices were of these sorts: at an NH₂ bonded to one Al and one Ti, with that group's own hydrogen; at an NH bonded to three Al, with that group's own hydrogen; at an NH₂ bonded to one Al, with that group's own hydrogen; at an NH bonded to three Al, with the proton of a neighbour, an NH₂ bonded to one Al; at an NH₂ bonded to one Al, with the proton of a neighbour, an NH₂ bonded to one Al; at an NH₂ bonded to one Al and one Ti, with the proton of a neighbour, an NH bonded to three Al; at an NH bonded to three Al, with the proton of a neighbour, an NH bonded to three Al. A second learned potential made 181 further searches for saddles. The path that is given began as the second potential's proposal. 9 of the lowest paths were then tried in DFT. The record gives one that runs downhill from the gas if there is one, and otherwise the lowest, preferring those without side reactions. Each saddle has a negative curvature in DFT, and was followed down on both sides. A lower path, or another reaction altogether, may exist.", "zero_point_terms": "They are harmonic, from the vibrations of 20 atoms at and around the reacting bonds, with all the others held. Each is for r²SCAN+rVV10's own states, and needn't suit a method whose value is between others. DFT's are from central differences of 0.03 Å, which soften the turning of an X–H, so that a free H₂'s or HF's reads up to about 200i cm⁻¹. "}, "known_errors": ["This sort of step hasn't been checked against measurements. Where 17 of our saddles' energies from the gas were set against experiments, mostly for small molecules on silicon and metals, r²SCAN+rVV10 was off by 0.38 eV on average (70% of their mean size), and too low in 16. On the same structures the error was 0.30 eV (55%) in rev-vdW-DF2, 0.28 eV (51%) in RPBE. These checks, and any counts of repeated searches, are from calculations in our DFT code, another code. On our DFT code's structures for 81 cases, VASP's barriers and energies differed from that code's by a mean 0.016 eV in r²SCAN+rVV10 (1.4% of their mean size), by 0.009 eV or less in HSE06-D3(BJ) and RPBE (under 1%), and by 0.031 eV in rev-vdW-DF2 (3%). In the 38 quickest of 64 cases that were repeated whole, r²SCAN+rVV10's values differed by a median 0.013 eV (1%). But three of those searches ended with another path or site, and had values up to fourfold, or 1.5 eV, apart.", "In 97 random steps of this kind, searched with one potential, a second search with twice the tries found a path more than 0.1 eV lower, or one with no barrier, in 16, where barriers averaged 0.9 eV. Three slower ones hadn't ended, and neither search can find a mechanism that wasn't among its routes.", "In our DFT code, a finer k-mesh moved barriers and reaction energies by under 0.01 eV on average (under 1%), and by 0.17 eV at most.", "Energies are electronic ones, extrapolated to no smearing, with no zero-point, thermal or entropy terms and no spin–orbit coupling. They hold for this slab and coverage, and the slab's size wasn't varied for this case."], "doubts": ["Some of these results are doubtful; see the notes after them."], "reacting_bonds": {"site_and_mechanism": "at an NH₂ bonded to one Al and one Ti, with the proton of a neighbour, an NH bonded to three Al", "bonds_to_form": ["H116–N151"], "bonds_to_break": ["N93–H116"], "bonds_free_to_break_or_stay": ["Ti144–N151"]}, "outcome": "One saddle was found on the path. The path's largest rise is from the path's end to the products apart.", "values": [{"quantity": "barrier", "definition": "The energy of the saddle less that of the surface before the step.", "eV": {"r²SCAN+rVV10": 0.37, "HSE06-D3(BJ)": 0.39, "rev-vdW-DF2": 0.39, "RPBE": 0.72}, "agreement": "The slab's 3 methods with dispersion span 0.02 eV, or 5% of r²SCAN+rVV10's value.", "zero_point_term_to_add_eV": {"r²SCAN+rVV10": -0.06}}, {"quantity": "reverse barrier", "definition": "The energy of the saddle less that of the path's end.", "eV": {"r²SCAN+rVV10": 0.5, "HSE06-D3(BJ)": 0.49, "rev-vdW-DF2": 0.48, "RPBE": 0.59}, "agreement": "The slab's 3 methods with dispersion span 0.02 eV, or 4% of r²SCAN+rVV10's value.", "zero_point_term_to_add_eV": {"r²SCAN+rVV10": -0.16}}, {"quantity": "largest rise", "definition": "Each method's own largest rise from one state to a later one, between the reactants and the products, among the states that it calculated. In r²SCAN+rVV10 it's from the path's end to the products apart.", "eV": {"r²SCAN+rVV10": 0.89, "HSE06-D3(BJ)": 0.82, "rev-vdW-DF2": 0.75, "RPBE": 0.72}, "agreement": "The slab's 3 methods with dispersion span 0.14 eV, or 16% of r²SCAN+rVV10's value.", "zero_point_term_to_add_eV": {"r²SCAN+rVV10": -0.17}}, {"quantity": "reaction energy", "definition": "The energy of the products apart less that of the surface before the step. It's negative where the step releases energy. The surface after was relaxed from this path's end, and may not be in its lowest form.", "eV": {"r²SCAN+rVV10": 0.76, "HSE06-D3(BJ)": 0.72, "rev-vdW-DF2": 0.66, "RPBE": 0.22}, "agreement": "The slab's 3 methods with dispersion agree on the sign, and span 0.10 eV, or 13% of r²SCAN+rVV10's value. RPBE, without dispersion, has the same sign as r²SCAN+rVV10.", "zero_point_term_to_add_eV": {"r²SCAN+rVV10": -0.07}}, {"quantity": "reaction energy to the lowest product found", "definition": "The same equation's energy, to the lowest product of a separate search over sites and conformers, which a learned potential proposed and DFT relaxed. No path to that product was calculated. This case's series take this value. Its route or site, before it relaxed: at an NH bonded to three Al, with that group's own hydrogen. In it N95 is bonded to Al78, Al73, Al89 and Ti144; Ti144 is bonded to N109, N145, N151, N95 and N111.", "eV": {"r²SCAN+rVV10": -0.2, "HSE06-D3(BJ)": -0.29, "rev-vdW-DF2": -0.17, "RPBE": -0.19}, "agreement": "The slab's 3 methods with dispersion agree on the sign, and span 0.12 eV, or 60% of r²SCAN+rVV10's value. RPBE, without dispersion, has the same sign as r²SCAN+rVV10."}, {"quantity": "reaction energy before anything leaves", "definition": "The energy of the path's end less that of the surface before the step.", "eV": {"r²SCAN+rVV10": -0.13, "HSE06-D3(BJ)": -0.1, "rev-vdW-DF2": -0.09, "RPBE": 0.13}, "agreement": "The slab's 3 methods with dispersion agree on the sign, and span 0.04 eV, or 31% of r²SCAN+rVV10's value. RPBE, without dispersion, has the opposite sign to r²SCAN+rVV10.", "zero_point_term_to_add_eV": {"r²SCAN+rVV10": 0.1}}, {"quantity": "desorption energy of what leaves", "definition": "The energy of the products apart less that of the path's end. It includes the surface's relaxation afterwards, and no barrier to it was searched for.", "eV": {"r²SCAN+rVV10": 0.89, "HSE06-D3(BJ)": 0.82, "rev-vdW-DF2": 0.75, "RPBE": 0.09}, "agreement": "The slab's 3 methods with dispersion agree on the sign, and span 0.14 eV, or 16% of r²SCAN+rVV10's value. RPBE, without dispersion, has the same sign as r²SCAN+rVV10.", "zero_point_term_to_add_eV": {"r²SCAN+rVV10": -0.17}}], "rate_constants": {"about": "log₁₀ of rates in s⁻¹ over one saddle at one site, by harmonic transition-state theory. Each takes its method's energies, and r²SCAN+rVV10's quantum vibrations of the atoms that the zero-point terms cover, with those under 50 cm⁻¹ raised to that. The spread is that of the methods with dispersion. It isn't the whole error, since tunnelling, other paths, anharmonic motion and the other atoms' entropy are left out. None is given where a barrier is too low for the theory, or from a molecule that the method binds by under 3kT. They haven't been checked against measurements, and aren't rates of growth or etching.", "tables": [{"of": "From the surface before the step over the saddle. The products lie above this saddle, so the whole step can be far slower.", "rates": [{"celsius": 100, "log10_per_second": {"r²SCAN+rVV10": 7.8, "HSE06-D3(BJ)": 7.6, "rev-vdW-DF2": 7.5, "RPBE": 3.0}, "spread_in_decades": 0.3}, {"celsius": 200, "log10_per_second": {"r²SCAN+rVV10": 8.7, "HSE06-D3(BJ)": 8.5, "rev-vdW-DF2": 8.4, "RPBE": 4.9}, "spread_in_decades": 0.3}, {"celsius": 300, "log10_per_second": {"r²SCAN+rVV10": 9.2, "HSE06-D3(BJ)": 9.0, "rev-vdW-DF2": 9.0, "RPBE": 6.1}, "spread_in_decades": 0.2}, {"celsius": 400, "log10_per_second": {"r²SCAN+rVV10": 9.6, "HSE06-D3(BJ)": 9.4, "rev-vdW-DF2": 9.4, "RPBE": 6.9}, "spread_in_decades": 0.2}]}, {"of": "Backwards from the path's end over the saddle. The molecule can desorb instead, so this doesn't rank gases by how readily they react.", "rates": [{"celsius": 100, "log10_per_second": {"r²SCAN+rVV10": 8.2, "HSE06-D3(BJ)": 8.3, "rev-vdW-DF2": 8.4, "RPBE": null}, "spread_in_decades": 0.2}, {"celsius": 200, "log10_per_second": {"r²SCAN+rVV10": 9.2, "HSE06-D3(BJ)": 9.3, "rev-vdW-DF2": 9.4, "RPBE": null}, "spread_in_decades": 0.2}, {"celsius": 300, "log10_per_second": {"r²SCAN+rVV10": 9.9, "HSE06-D3(BJ)": 9.9, "rev-vdW-DF2": 10.0, "RPBE": null}, "spread_in_decades": 0.1}, {"celsius": 400, "log10_per_second": {"r²SCAN+rVV10": 10.3, "HSE06-D3(BJ)": 10.4, "rev-vdW-DF2": 10.5, "RPBE": null}, "spread_in_decades": 0.2}]}]}, "notes": ["HSE06-D3(BJ)'s exact exchange is on VASP's coarser grid (PRECFOCK = Fast). "], "states": {"about": "All of these are r²SCAN+rVV10's, unless a key names another method. An atom's number is its place in the cell, and a bonded neighbour is any atom within about 1.3 times the sum of the covalent radii, which at a saddle can be a mere contact. Energies count from the surface before the step, with any arriving gas far away. An imaginary wavenumber is from DFT's curvature along a direction that the optimiser's model gave, so its size is roughly a lower limit. Stiff vibrations are the harmonic ones above 1300 cm⁻¹, of the atoms around the reacting bonds alone. A slab's gap and edges are those of the whole thin slab at its k-points, surface states and underside included, so they aren't the material's own. Where a molecule has no bound empty level, its LUMO is a state of its box. The dipole is the whole cell's, and is positive where its positive end is on top. Bader's charges are from VASP's smooth valence density, in basins that critic2 found, and in tests lay up to 0.23 e from those of our DFT code (about 6% of Si's, and 10% of H's). ", "in_order": [{"state": "the surface before the step", "is": "a minimum", "energy_eV": 0.0, "lengths_Å": {"H116–N151": 5.35, "N93–H116": 1.03, "Ti144–N151": 1.94}, "bonded_neighbours_Å": {"N93": "H116 1.03, Al76 1.87, Al78 1.87, Al87 1.89", "H116": "N93 1.03", "Ti144": "N109 1.90, N145 1.94, N151 1.94, N148 1.97, N103 2.44", "N151": "H152 1.01, H153 1.01, Ti144 1.94"}, "bader_charges_e": {"N93": -2.08, "H116": 0.45, "Ti144": 2.14, "N151": -1.38}, "gap_eV": {"r²SCAN+rVV10": 3.71, "HSE06-D3(BJ)": 4.66}, "band_edges_from_the_vacuum_eV": {"r²SCAN+rVV10": {"highest_filled": -5.32, "lowest_empty": -1.61}, "HSE06-D3(BJ)": {"highest_filled": -5.95, "lowest_empty": -1.29}}, "dipole_e_Å": -0.13}, {"state": "the path's start", "is": "a minimum", "energy_eV": 0.01, "lengths_Å": {"H116–N151": 2.51, "N93–H116": 1.03, "Ti144–N151": 2.03}}, {"state": "the saddle", "is": "a saddle", "energy_eV": 0.37, "lengths_Å": {"H116–N151": 1.4, "N93–H116": 1.28, "Ti144–N151": 2.2}, "angles_deg": {"N93–H116–N151": 167, "Ti144–N151–H116": 115}, "imaginary_wavenumber_per_cm": 1177, "bonded_neighbours_Å": {"N93": "H116 1.28, Al78 1.85, Al87 1.86, Al76 1.86", "H116": "N93 1.28", "Ti144": "N109 1.86, N148 1.92, N145 1.96, N103 2.12, N151 2.20", "N151": "H153 1.02, H152 1.02, Ti144 2.20"}, "bader_charges_e": {"N93": -2.21, "H116": 0.48, "Ti144": 2.15, "N151": -1.35}, "gap_eV": {"r²SCAN+rVV10": 3.44, "HSE06-D3(BJ)": 4.64}, "dipole_e_Å": -0.01}, {"state": "the path's end", "is": "a minimum", "energy_eV": -0.13, "lengths_Å": {"H116–N151": 1.03, "N93–H116": 2.2, "Ti144–N151": 2.3}, "bonded_neighbours_Å": {"N93": "Al78 1.81, Al87 1.82, Al76 1.82", "H116": "N151 1.03", "Ti144": "N109 1.84, N145 1.93, N148 1.93, N103 2.11, N151 2.30", "N151": "H153 1.02, H152 1.02, H116 1.03, Ti144 2.30"}, "bader_charges_e": {"N93": -2.33, "H116": 0.48, "Ti144": 2.13, "N151": -1.33}, "gap_eV": {"r²SCAN+rVV10": 2.98, "HSE06-D3(BJ)": 4.17}, "dipole_e_Å": 0.29}, {"state": "the surface after the step", "is": "a minimum", "bonded_neighbours_Å": {"N93": "Al76 1.80, Al78 1.80, Al87 1.80", "Ti144": "N109 1.82, N145 1.90, N148 1.90, N103 2.05"}, "bader_charges_e": {"N93": -2.34, "Ti144": 2.09}, "gap_eV": {"r²SCAN+rVV10": 2.67, "HSE06-D3(BJ)": 3.86}, "band_edges_from_the_vacuum_eV": {"r²SCAN+rVV10": {"highest_filled": -4.44, "lowest_empty": -1.77}, "HSE06-D3(BJ)": {"highest_filled": -5.07, "lowest_empty": -1.21}}, "dipole_e_Å": 0.43}, {"state": "the leaving gas", "is": "a molecule of NH₃", "lengths_Å": {"H116–N151": 1.01}, "stiff_vibrations_per_cm": [1661, 1666, 3448, 3570, 3571], "bonded_neighbours_Å": {"H116": "N151 1.01", "N151": "H116 1.01, H152 1.01, H153 1.01"}, "bader_charges_e": {"H116": 0.41, "N151": -1.21}, "homo_lumo_gap_eV": {"r²SCAN+rVV10": 6.21, "HSE06-D3(BJ)": 6.75}}]}, "structures": {"about": "Positions in Å of the reacting groups and the atoms that hold them, with the vacuum along +z. The slab is periodic in its plane, so two bonded atoms may be printed a cell apart. The minima and saddles are r²SCAN+rVV10's.", "the path's start": "Al76 2.72 1.49 16.58; Al78 5.48 2.96 16.56; Al87 5.25 -0.01 17.47; N93 4.40 1.67 17.40; N103 5.21 -0.38 19.32; N109 8.30 0.92 19.25; H116 4.36 1.95 18.39; Ti144 6.95 0.32 20.41; N145 7.28 -1.69 20.36; N148 7.47 0.45 22.25; N151 5.74 1.95 20.49; H152 6.23 2.83 20.63; H153 4.98 1.93 21.16", "the saddle": "Al76 2.78 1.50 16.64; Al78 5.45 2.93 16.59; Al87 5.24 0.01 17.44; N93 4.42 1.68 17.50; N103 5.25 -0.51 19.28; N109 8.24 0.92 19.25; H116 4.79 1.91 18.71; Ti144 6.86 0.36 20.36; N145 7.48 -1.46 20.75; N148 6.89 0.95 22.19; N151 5.44 1.98 19.95; H152 5.85 2.91 20.06; H153 4.75 1.91 20.69", "the path's end": "Al76 2.78 1.50 16.62; Al78 5.43 2.92 16.60; Al87 5.22 0.08 17.45; N93 4.39 1.70 17.45; N103 5.32 -0.38 19.34; N109 8.30 0.90 19.25; H116 5.23 2.16 19.43; Ti144 7.04 0.22 20.40; N145 7.63 -1.60 20.63; N148 7.17 0.69 22.27; N151 5.76 2.12 20.32; H152 6.25 3.01 20.38; H153 5.07 2.14 21.07"}, "notes_on_the_results": {"doubts": ["This path's product lies 1.0 eV above the lowest that was found in r²SCAN+rVV10, so the rise to it is this path's alone, and the step's may be far lower."]}, "run_times": ["search for the lowest product with the learned potential PET-MAD and D3(BJ), 5 runs (149 to 155 atoms): 753 to 890 s each on 16 vCPUs (AMD EPYC).", "first guesses at the step's saddles with the learned potential PET-MAD and D3(BJ), 5 runs (149 to 155 atoms): 571 to 754 s each on 16 vCPUs (AMD EPYC).", "relaxations with a learned potential, and not DFT, 5 runs (147 to 153 atoms): 25 to 72 s each on one shared H100.", "checks of the proposed structures with the learned potential PET-MAD and D3(BJ), 6 runs (149 to 155 atoms): 37 to 532 s each on 8 vCPUs (AMD EPYC, Intel Xeon).", "r²SCAN+rVV10 relaxation in VASP, with the learned potential PET-MAD choosing the steps, 24 runs (144 to 153 atoms): 274 to 766 s each on 32 vCPUs (AMD EPYC, Intel Xeon).", "r²SCAN+rVV10 single point in VASP, after a rough start in RPBE, 27 runs (144 to 153 atoms): 190 to 902 s each on 32 vCPUs (AMD EPYC, Intel Xeon).", "r²SCAN+rVV10 relaxation of a molecule in VASP, with the learned potential PET-MAD choosing the steps, 3 runs (4 to 5 atoms): 92 to 191 s each on 8 vCPUs (AMD EPYC, Intel Xeon).", "r²SCAN+rVV10 single point of a molecule in VASP, after a rough start in RPBE, 3 runs (4 to 5 atoms): 97 to 210 s each on 8 vCPUs (AMD EPYC).", "relaxations with the learned potential PET-MAD and D3(BJ), 4 runs (149 to 153 atoms): 59 to 185 s each on 16 vCPUs (AMD EPYC).", "search for the step's paths with the learned potential PET-MAD and D3(BJ) (153 atoms): 5,293 s on 16 vCPUs (AMD EPYC).", "searches for saddles and their ends with a learned potential, and not DFT, 3 runs (153 atoms): 19 to 289 s each on one shared H100.", "turning groups about their bonds, with no energies: 4 s on 4 vCPUs (Intel Xeon).", "r²SCAN+rVV10 search for saddles and their ends in VASP, with the learned potential PET-MAD choosing the steps (153 atoms): 5,991 s on 32 vCPUs (Intel Xeon).", "rev-vdW-DF2 single point in VASP, after a rough start in RPBE, 5 runs (149 to 153 atoms): 445 to 1,073 s each on 16 vCPUs (AMD EPYC, Intel Xeon).", "RPBE single point in VASP, after a rough start in RPBE, 5 runs (149 to 153 atoms): 302 to 974 s each on 16 vCPUs (AMD EPYC).", "HSE06-D3(BJ) single point in VASP, after a rough start in RPBE, 5 runs (149 to 153 atoms): 4,298 to 4,946 s each on 32 vCPUs (AMD EPYC, Intel Xeon).", "rev-vdW-DF2 single point of a molecule in VASP, after a rough start in RPBE (4 atoms): 36 s on 8 vCPUs (Intel Xeon).", "RPBE single point of a molecule in VASP, after a rough start in RPBE (4 atoms): 17 s on 8 vCPUs (Intel Xeon).", "HSE06-D3(BJ) single point of a molecule in VASP, after a rough start in RPBE (4 atoms): 24 s on 8 vCPUs (Intel Xeon).", "r²SCAN+rVV10 force constants by finite differences in VASP, 4 runs (149 to 153 atoms): 6,448 to 10,708 s each on 32 vCPUs (AMD EPYC, Intel Xeon).", "r²SCAN+rVV10 force constants by finite differences in VASP (4 atoms): 476 s on 8 vCPUs (AMD EPYC)."]}